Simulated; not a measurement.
{"material": "Pt(111) on ZrSiO₄(101) (zircon structure)", "family": "metal films on oxides and halides", "design": {"metal": "Pt(111)", "substrate": "ZrSiO4(101)"}, "interface": "Pt(111) on ZrSiO₄(101) (zircon structure)", "metal_structure": "fcc", "model": "A clean film on a clean face, at 0 K. It is strained to a common cell with at least six of its atoms to a layer, and never to a smaller one or a multiple of that, even where the two lattices match, so it usually meets the face at many different sites. The work of adhesion is the work to part them, or twice the metal's surface energy if that is less. The contact angle follows from it by the Young–Dupré equation.", "method": "r²SCAN+rVV10 with PAW at 450 eV, in the DFT code. The learned potential PET-MAD searched for the face's reconstruction and the film's placing, and DFT relaxed the lowest that it found, with the ceramic's lower half held and the film's outer layers rigid. There is no dipole correction. Each material's crystal and surface energy, and an insulator's band edges, were calculated once beforehand, and aren't among this design's timed runs.", "check_against_measurements": {"summary": "The work of adhesion was compared with published wetting, mostly read at second hand (Harding 1970, Ogino 1973, Li 1992, Gladkikh 2015, and others). Nearly all is of liquid drops, whose works were divided by 0.78, the median ratio of the liquids' measured tensions to the calculated surface energies. On 46 pairs, changes were 0.73 J/m² off, against 0.84 for predicting none, but changes of substrate alone were no better than predicting none, and Fe, Co and Ni on silica came out about 1 J/m² too low. So the least change is supported only for a change of metal. A single contact angle, fitted to all pairs, does better, at 0.60. Pairs that reacted in the laboratory were left out, though some are allowed here, such as Ti on MgO. The angle was not scored, and the height and the barrier are unchecked. Three pairs that were found later, on Y₂O₃ and BaTiO₃, were missed by 0.4 to 0.6 J/m², and leave those figures nearly as they are. Only 16 of the listed crystals were compared, so the rest are unchecked, as are films of Sb, Bi and compounds.", "properties": {"work of adhesion": {"bar": "missed, with an error in a change of 0.73 J/m² where at most 0.45 was allowed, and 73% of signs right where 80% were needed", "least_change_taken_as_resolved": "0.8 J/m²"}}, "failed": {"a work of adhesion's change between two substrates": "an error in a change of 0.68 J/m², against a bar of 0.45 and 0.60 for predicting no change"}}, "known_limit": "The work to part is the strained film's, while the metal's surface energy is the unstrained one. The contact angle, the cap on the work of adhesion and any interface energy therefore mix the two, and may be biased where the strain changes the film's area by over 5%, as it does in this cell. The size of that bias wasn't calculated.", "work_of_adhesion_J_per_m2": 1.14, "work_to_part_J_per_m2": 1.14, "work_to_part_before_sides_relax_J_per_m2": 1.33, "work_to_part_by_PET_MAD_J_per_m2": 0.74, "contact_angle_degrees": 117, "metal_surface_energy_J_per_m2": 2.1, "ceramic_surface_energy_mean_of_both_faces_J_per_m2": 1.92, "first_layer_above_highest_ceramic_atom_angstrom": 2.34, "first_layer_to_nearest_ceramic_atom": {"Pt–Zr": {"least_angstrom": 2.72, "mean_angstrom": 3.34}, "Pt–O": {"least_angstrom": 2.2, "mean_angstrom": 2.97}, "Pt–Si": {"least_angstrom": 3.33, "mean_angstrom": 3.94}}, "in_the_top_angstrom_of_a_cell_of_the_bare_face": "4 O, 1 Zr and 1 Si", "area_angstrom2": 88.3, "film_principal_strains": [0.0062, -0.0603], "angle_as_laid_between_film_shortest_in_plane_bond_and_face_shortest_repeat_degrees": 0.0, "k_mesh": [5, 2, 1], "electron_barrier_with_HSE06_edges_eV": 4.11, "ceramic_HSE06_gap_on_its_mesh_eV": 6.51, "barrier_range_over_the_middle_atoms_eV": 0.92, "barrier_definition": "The bulk's HSE06 conduction edge, lined up on the electrostatic potential at the slab's middle atoms, less the slab's r²SCAN+rVV10 Fermi level. The range is the span of those atoms' line-ups. That span is between single sites of a thin, relaxed slab, and isn't the mean's error. In 173 test designs the innermost atoms alone moved the mean by at most about 0.25 eV.", "bulk_HSE06_and_r2SCAN_edges_seconds_on_16_CPUs": 24, "structure_relaxed_by_PET_MAD": {"cell_angstrom": [[5.548, 0.0, 0.0], [0.709, 15.924, 0.0], [0.0, 0.0, 27.966]], "elements": ["Zr", "Zr", "Zr", "O", "O", "O", "O", "O", "O", "O", "O", "O", "O", "O", "O", "Si", "Si", "Si", "Si", "Si", "Si", "O", "O", "O", "O", "O", "O", "O", "O", "O", "O", "O", "O", "Zr", "Zr", "Zr", "Zr", "Zr", "Zr", "O", "O", "O", "O", "O", "O", "O", "O", "O", "O", "O", "O", "Si", "Si", "Si", "Si", "Si", "Si", "O", "O", "O", "O", "O", "O", "O", "O", "O", "O", "O", "O", "Zr", "Zr", "Zr", "Pt", "Pt", "Pt", "Pt", "Pt", "Pt", "Pt", "Pt", "Pt", "Pt", "Pt", "Pt", "Pt", "Pt", "Pt", "Pt", "Pt", "Pt", "Pt", "Pt", "Pt", "Pt", "Pt", "Pt", "Pt", "Pt", "Pt", "Pt", "Pt", "Pt", "Pt", "Pt", "Pt", "Pt", "Pt", "Pt", "Pt", "Pt", "Pt", "Pt", "Pt", "Pt", "Pt", "Pt", "Pt", "Pt", "Pt", "Pt", "Pt", "Pt", "Pt", "Pt", "Pt", "Pt", "Pt", "Pt"], "positions_angstrom": [[0.808, 1.458, 5.588], [4.743, 6.766, 5.588], [3.13, 12.074, 5.588], [1.8, 3.21, 5.5], [5.735, 8.518, 5.5], [4.122, 13.826, 5.5], [3.356, 5.307, 5.5], [1.743, 10.615, 5.5], [5.678, 15.923, 5.5], [4.733, 2.661, 5.89], [3.12, 7.969, 5.89], [1.507, 13.277, 5.89], [2.374, 0.297, 6.271], [0.762, 5.605, 6.271], [4.696, 10.913, 6.271], [2.102, 4.612, 6.243], [0.489, 9.92, 6.243], [4.424, 15.228, 6.243], [4.793, 2.616, 7.475], [3.18, 7.924, 7.475], [1.567, 13.232, 7.475], [0.576, 1.629, 7.636], [4.51, 6.937, 7.636], [2.898, 12.245, 7.636], [2.226, 4.519, 7.909], [0.613, 9.827, 7.909], [4.548, 15.135, 7.909], [3.516, 2.037, 8.271], [1.903, 7.345, 8.271], [5.838, 12.653, 8.271], [4.976, 4.005, 8.271], [3.363, 9.313, 8.271], [1.75, 14.621, 8.271], [2.096, 0.502, 8.592], [0.483, 5.81, 8.592], [4.418, 11.118, 8.592], [3.194, 3.797, 9.667], [1.589, 9.106, 9.69], [5.518, 14.423, 9.66], [0.341, 0.277, 10.03], [4.252, 5.617, 9.999], [2.644, 10.903, 10.003], [1.788, 2.246, 10.011], [5.732, 7.58, 10.03], [4.106, 12.867, 10.009], [1.451, 5.069, 10.322], [5.373, 10.404, 10.482], [3.82, 15.692, 10.321], [4.708, 2.674, 10.636], [3.124, 8.03, 10.676], [1.47, 13.263, 10.654], [0.481, 1.701, 10.806], [4.42, 7.014, 10.8], [2.806, 12.306, 10.799], [1.568, 4.965, 11.971], [5.592, 10.273, 12.118], [3.939, 15.622, 11.971], [2.906, 4.008, 11.963], [1.381, 9.34, 12.028], [5.24, 14.606, 11.991], [0.543, 1.662, 12.4], [4.488, 6.942, 12.392], [2.878, 12.248, 12.395], [0.29, 4.344, 12.711], [4.398, 9.563, 12.998], [2.646, 14.974, 12.667], [3.464, 1.096, 12.701], [1.808, 6.391, 12.678], [5.823, 11.676, 12.948], [4.454, 2.868, 12.768], [2.829, 8.071, 12.816], [1.283, 13.55, 12.759], [6.567, 27.631, 15.121], [7.912, 29.914, 15.473], [6.848, 23.07, 15.417], [8.078, 25.354, 15.309], [3.796, 27.652, 15.34], [5.122, 29.928, 15.405], [5.724, 16.262, 15.432], [7.05, 18.519, 15.418], [8.32, 20.808, 15.436], [4.104, 23.047, 15.466], [5.279, 25.375, 15.129], [8.503, 16.264, 15.426], [4.233, 18.543, 15.44], [5.572, 20.791, 15.4], [5.816, 26.618, 17.573], [7.072, 28.86, 17.806], [5.982, 22.094, 17.821], [7.288, 24.363, 17.804], [8.579, 26.622, 17.778], [4.313, 28.88, 17.806], [4.902, 15.234, 17.833], [6.186, 17.522, 17.833], [7.474, 19.802, 17.828], [8.759, 22.092, 17.853], [4.524, 24.391, 17.773], [7.671, 15.241, 17.851], [8.959, 17.516, 17.844], [4.701, 19.809, 17.831], [4.94, 25.615, 20.199], [6.23, 27.89, 20.199], [5.134, 21.065, 20.199], [6.424, 23.34, 20.199], [7.714, 25.615, 20.199], [9.004, 27.89, 20.199], [4.038, 14.241, 20.199], [5.328, 16.516, 20.199], [6.618, 18.79, 20.199], [7.908, 21.065, 20.199], [9.198, 23.34, 20.199], [6.811, 14.241, 20.199], [8.102, 16.516, 20.199], [9.392, 18.79, 20.199], [7.65, 27.132, 22.466], [8.94, 29.406, 22.466], [7.843, 22.582, 22.466], [9.133, 24.857, 22.466], [4.876, 27.132, 22.466], [6.166, 29.406, 22.466], [6.747, 15.757, 22.466], [8.037, 18.032, 22.466], [9.327, 20.307, 22.466], [5.07, 22.582, 22.466], [6.36, 24.857, 22.466], [9.521, 15.757, 22.466], [5.263, 18.032, 22.466], [6.553, 20.307, 22.466]]}, "structure_relaxed_by_DFT": {"cell_angstrom": [[5.548, 0.0, 0.0], [0.709, 15.924, 0.0], [0.0, 0.0, 27.966]], "elements": ["Zr", "Zr", "Zr", "O", "O", "O", "O", "O", "O", "O", "O", "O", "O", "O", "O", "Si", "Si", "Si", "Si", "Si", "Si", "O", "O", "O", "O", "O", "O", "O", "O", "O", "O", "O", "O", "Zr", "Zr", "Zr", "Zr", "Zr", "Zr", "O", "O", "O", "O", "O", "O", "O", "O", "O", "O", "O", "O", "Si", "Si", "Si", "Si", "Si", "Si", "O", "O", "O", "O", "O", "O", "O", "O", "O", "O", "O", "O", "Zr", "Zr", "Zr", "Pt", "Pt", "Pt", "Pt", "Pt", "Pt", "Pt", "Pt", "Pt", "Pt", "Pt", "Pt", "Pt", "Pt", "Pt", "Pt", "Pt", "Pt", "Pt", "Pt", "Pt", "Pt", "Pt", "Pt", "Pt", "Pt", "Pt", "Pt", "Pt", "Pt", "Pt", "Pt", "Pt", "Pt", "Pt", "Pt", "Pt", "Pt", "Pt", "Pt", "Pt", "Pt", "Pt", "Pt", "Pt", "Pt", "Pt", "Pt", "Pt", "Pt", "Pt", "Pt", "Pt", "Pt", "Pt", "Pt"], "positions_angstrom": [[0.808, 1.458, 5.588], [4.743, 6.766, 5.588], [3.13, 12.074, 5.588], [1.8, 3.21, 5.5], [5.735, 8.518, 5.5], [4.122, 13.826, 5.5], [3.356, 5.307, 5.5], [1.743, 10.615, 5.5], [5.678, 15.923, 5.5], [4.733, 2.661, 5.89], [3.12, 7.969, 5.89], [1.507, 13.277, 5.89], [2.374, 0.297, 6.271], [0.762, 5.605, 6.271], [4.696, 10.913, 6.271], [2.102, 4.612, 6.243], [0.489, 9.92, 6.243], [4.424, 15.228, 6.243], [4.793, 2.616, 7.475], [3.18, 7.924, 7.475], [1.567, 13.232, 7.475], [0.576, 1.629, 7.636], [4.51, 6.937, 7.636], [2.898, 12.245, 7.636], [2.226, 4.519, 7.909], [0.613, 9.827, 7.909], [4.548, 15.135, 7.909], [3.516, 2.037, 8.271], [1.903, 7.345, 8.271], [5.838, 12.653, 8.271], [4.976, 4.005, 8.271], [3.363, 9.313, 8.271], [1.75, 14.621, 8.271], [2.096, 0.502, 8.592], [0.483, 5.81, 8.592], [4.418, 11.118, 8.592], [3.194, 3.799, 9.657], [1.589, 9.106, 9.674], [5.518, 14.419, 9.646], [0.344, 0.277, 10.031], [4.252, 5.615, 9.998], [2.648, 10.901, 10.001], [1.79, 2.248, 10.01], [5.733, 7.576, 10.028], [4.105, 12.869, 10.006], [1.453, 5.069, 10.324], [5.374, 10.408, 10.464], [3.82, 15.694, 10.31], [4.71, 2.672, 10.634], [3.127, 8.031, 10.669], [1.471, 13.254, 10.646], [0.486, 1.7, 10.802], [4.42, 7.013, 10.794], [2.81, 12.302, 10.795], [1.571, 4.976, 11.973], [5.59, 10.278, 12.099], [3.932, 15.613, 11.957], [2.903, 4.01, 11.974], [1.381, 9.341, 12.012], [5.231, 14.597, 11.98], [0.552, 1.671, 12.401], [4.479, 6.938, 12.39], [2.88, 12.249, 12.395], [0.284, 4.354, 12.713], [4.394, 9.57, 12.969], [2.63, 14.978, 12.647], [3.473, 1.086, 12.691], [1.806, 6.405, 12.681], [5.827, 11.673, 12.93], [4.454, 2.863, 12.763], [2.844, 8.097, 12.809], [1.272, 13.533, 12.745], [6.559, 27.659, 15.166], [7.901, 29.937, 15.398], [6.839, 23.088, 15.326], [8.064, 25.381, 15.278], [3.792, 27.673, 15.276], [5.1, 29.954, 15.316], [5.703, 16.285, 15.338], [7.037, 18.537, 15.339], [8.308, 20.833, 15.363], [4.096, 23.064, 15.396], [5.272, 25.402, 15.163], [8.484, 16.285, 15.35], [4.217, 18.566, 15.374], [5.562, 20.817, 15.308], [5.799, 26.614, 17.574], [7.071, 28.857, 17.711], [5.984, 22.084, 17.723], [7.286, 24.35, 17.716], [8.573, 26.62, 17.706], [4.309, 28.887, 17.715], [4.91, 15.231, 17.736], [6.186, 17.519, 17.738], [7.478, 19.795, 17.741], [8.758, 22.082, 17.771], [4.517, 24.382, 17.709], [7.677, 15.239, 17.766], [8.964, 17.514, 17.758], [4.708, 19.809, 17.739], [4.948, 25.594, 20.095], [6.238, 27.869, 20.095], [5.142, 21.045, 20.095], [6.432, 23.32, 20.095], [7.722, 25.594, 20.095], [9.012, 27.869, 20.095], [4.046, 14.22, 20.095], [5.336, 16.495, 20.095], [6.626, 18.77, 20.095], [7.916, 21.045, 20.095], [9.206, 23.32, 20.095], [6.82, 14.22, 20.095], [8.11, 16.495, 20.095], [9.4, 18.77, 20.095], [7.658, 27.111, 22.361], [8.948, 29.386, 22.361], [7.851, 22.561, 22.361], [9.141, 24.836, 22.361], [4.884, 27.111, 22.361], [6.174, 29.386, 22.361], [6.755, 15.737, 22.361], [8.045, 18.012, 22.361], [9.335, 20.286, 22.361], [5.078, 22.561, 22.361], [6.368, 24.836, 22.361], [9.529, 15.737, 22.361], [5.271, 18.012, 22.361], [6.561, 20.286, 22.361]]}, "run_times": ["search of a film's placings with PET-MAD (128 atoms): 91 s on 16 vCPUs (Intel Xeon).", "r²SCAN+rVV10 relaxation of a slab, 5 runs (56 to 128 atoms): 67 to 241 s each on 16 vCPUs (AMD EPYC).", "r²SCAN+rVV10 levels of a slab (128 atoms): 143 s on 16 vCPUs (AMD EPYC)."]}